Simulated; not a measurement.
{"formula": "CeSbO4Cl", "space_group": "C2/m", "property": "refractive index and optical absorption", "method": {"name": "r²SCAN by independent particles, moved to HSE06's gap, without excitons, local fields, phonons or spin–orbit coupling", "program": "dft", "known_error": "In our tests on 54 crystals with direct gaps over 1.2 eV, it missed the refractive index measured below the gap by 3% on average, while Abbe numbers were about a quarter too high, and absorption near the edge was often only half the measured."}, "notes": ["If p, d or f levels of Sb form a band edge, spin–orbit coupling mixes them, which can brighten a weak or forbidden transition, though not one that parity forbids. r²SCAN misplaces the f levels of Ce, so the transitions from or to them are unreliable.", "The onsets share the error of HSE06's gap. In our three tests on gaps that end in an empty f level, HSE06 without spin–orbit coupling lay 0 to 1.1 eV above the measured optical gap.", "Coordinates of k are in the reciprocal axes of the conventional cell.", "The remaining notes are on the crystal's structure and ground state.", "The gap in r²SCAN is typically 20 to 30% too narrow, by our tests.", "With spin–orbit coupling a gap in r²SCAN is usually too narrow, so it needn't be nearer the real one than the gap without."], "caution": "Some of these results are doubtful; see the notes after them.", "structure": {"cell": {"a": 9.74, "b": 7.388, "c": 8.235, "beta": 123.79}, "sites": [["Ce", "4i", 0.2122, 0, 0.2459], ["Sb", "4i", 0.1418, 0, 0.7239], ["O", "4i", 0.0847, 0, 0.9167], ["O", "4i", 0.1007, 0, 0.4521], ["O", "8j", 0.2423, 0.28, 0.212], ["Cl", "4i", 0.4677, 0, 0.6697]], "relaxed_in": "r²SCAN", "starting_structure": "a calculated one from the Alexandria database"}, "values": {"refractive_index_at_long_wavelengths": 2.03, "electronic_permittivity": 4.12, "refractive_index_at_589_nm": 2.15, "refractive_index_at_589_nm_by_polarisation": {"at 5° from c": 2.07, "along b": 2.15, "nearly perpendicular to the bc plane": 2.22}, "birefringence_at_long_wavelengths": 0.099, "birefringence_at_589_nm": 0.153, "abbe_number": 8.7, "onset_of_direct_absorption_at_1_per_μm_eV": 2.9, "onset_above_band_gap_eV": 0.02, "onset_of_direct_absorption_at_10_per_μm_eV": 2.98, "direct_absorption_at_589_nm_per_μm": 0, "efficiency_of_an_ideal_solar_cell_0.5_μm_thick_by_direct_absorption_percent": 5.8}, "ground_state": {"method": "r²SCAN", "program": "dft", "energy_above_hull_meV_per_atom": 87, "magnetic_order": "none"}, "notes_on_the_results": {"notes": ["Every transition is moved up by 1.19 eV, which makes the least direct gap 2.90 eV, as in HSE06. The band gap in HSE06 is 2.88 eV, and without phonons nothing is absorbed between the two.", "The transition across r²SCAN's least direct gap, at a point near k = (0, 0.26, 0), is weak: its Kane energy 2|p|²/m is 0.04 eV, as a mean over polarisations. No transition at that point up to 3.0 eV higher has a mean Kane energy of 1 eV. But absorption is strong just above that gap, so the transition across the least direct gap doesn't describe the edge.", "The polarisations' onsets lie close together: their spread, from where one reaches 1 per μm to where all do, is 0.05 eV.", "Up to 10 eV, the mean ε₂, smoothed by 0.1 eV, has peaks of 3.3 at 4.1 eV, 1.9 at 6.6 eV and 1.9 at 7.3 eV.", "Sunlight (AM1.5G) offers 2.6 mA/cm² above the band gap of 2.88 eV, of which a film 500 nm thick on a mirror, with no reflection at its front, absorbs 2.4. With only the radiative loss of a perfect absorber with that gap, a film's efficiency would be 5.8%.", "Spin–orbit coupling, which is left out, narrows the least direct gap by 0.10 eV, and may move the onsets by as much."]}, "run_times": {"this_property": ["HSE06 single point with band energies (14 atoms, 36 k-points, bands at 10 k-points): 4.2 min on 16 vCPUs (Intel Xeon).", "r²SCAN single point with independent-particle optics (14 atoms, 64 k-points, 132 bands, k·p interpolation between the k-points): 51 s on 4 vCPUs (Intel Xeon).", "r²SCAN single point with independent-particle optics (14 atoms, 64 k-points, 1 k-point for the optics, 46 empty bands): 23 s on 4 vCPUs (Intel Xeon).", "Together these used 72 vCPU-minutes."]}}